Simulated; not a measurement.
{"formula": "Lu2Ru2O7", "space_group": "Fd-3m", "property": "surface energy and band edges", "of": {"face": "(1 1 0)", "termination": "half a plane of O, with half a plane of LuRu at 0.25 Å, half a plane of O at 0.51 Å and LuRuO3 at 2.03 Å beneath it as cut"}, "method": {"name": "r²SCAN on a slab", "program": "dft", "known_error": "Magnets with a gap are untested, and on ten faces of other crystals ionisation energies were on average 0.8 eV too low in r²SCAN and 0.4 eV off in HSE06, and up to 1.7 and 1.1 too low."}, "notes": ["The slab was started in the crystal's magnetic order, and no other was tried at the face.", "The band edges given are the crystal's own.", "The surface stress is rough: in our test on one face of a metal, it went from 0.8 to 1.9 N/m with the mesh and the thickness.", "The moments are sizes, for each element's outermost atoms, however deep those lie. Each is within a sphere whose radius is about 0.4 of its atom's shortest bond, so a change in that bond at the face changes the value by that alone.", "The cut isn't flat, but goes round some atoms.", "The cut breaks 11.2 Lu–O (2.18 to 2.42 Å) and 8.4 Ru–O (1.98 to 2.00 Å) bonds per nm², for the two new faces together.", "The slab's atoms weren't shaken in DFT, so any distortion that orders the orbitals at the face may have been missed. In our tests with a U on six faces whose ions have a choice of orbitals, shaking lowered two surface energies, by 12 and 23%.", "The slab is bare and stoichiometric. A learned potential (PET-OMat) chose its cut and starting positions, from which r²SCAN relaxed it, with its middle held. A reconstruction may have been missed.", "The remaining notes are on the crystal's structure and ground state.", "r²SCAN can choose the wrong magnetic order, or give one to a crystal that really has none."], "caution": "Some of these results are doubtful; see the notes after them.", "structure": {"origin_choice": 2, "cell": {"a": 10.051}, "sites": [["Lu", "16c", 0, 0, 0], ["Ru", "16d", 0.5, 0.5, 0.5], ["O", "8a", 0.125, 0.125, 0.125], ["O", "48f", 0.4111, 0.125, 0.125]], "relaxed_in": "r²SCAN", "starting_structure": "a calculated one from the Materials Project", "slab": {"atoms": 132, "thickness_A": 21.3, "surface_cell": {"a": 7.11, "b": 10.05, "gamma": 90.0}}}, "values": {"surface_energy_J_per_m2": 1.53, "ionisation_energy_eV": 4.57, "electron_affinity_eV": 4.45, "work_function_eV": 4.5, "gap_at_face_eV": 0.0, "tensile_surface_stress_averaged_over_directions_N_per_m": 1.4, "outer_atoms_move_out_from_slab_middle_A": {"O": -0.14}, "moment_within_spheres_of_topmost_atoms_μB": {"Ru": 1.08}, "their_moment_within_spheres_in_the_crystal_μB": {"Ru": 1.18}}, "ground_state": {"method": "r²SCAN", "program": "dft", "energy_above_hull_meV_per_atom": 0, "magnetic_order": "antiferromagnetic", "kind_of_order_is_decided_in_this_method": false}, "notes_on_the_results": {"notes": ["The slab has next to no gap. That may be because its faces have states of their own, but also because its d or f electrons have filled other orbitals than in the crystal, so all its values are doubtful.", "A calculation of the band edges in HSE06 failed.", "The surface stress isn't converged with thickness: a thinner slab gives 1.7 N/m.", "Another cut of this face, which the learned potential puts about as low or lower, wasn't calculated to the end or failed a check.", "The remaining notes are on the crystal's structure and ground state.", "The magnetic order is undecided, since the states that were compared may fill their orbitals differently.", "In its magnetic order, a distortion shifts atoms by up to 0.02 Å, which is averaged out in the structure that is given.", "Without a U, the gap in r²SCAN of a compound with moments on an open d shell can be several times too narrow.", "The ground state leaves out spin–orbit coupling, which is strong on Ru, and can change or remove the moments, and with them the order and any gap."]}, "run_times": {"this_property": ["The learned potential PET-OMat, first guess at the structure, which DFT may not use (44 atoms): 7 s on 4 vCPUs (Intel Xeon).", "The learned potential PET-OMat, screening and relaxations of candidate slabs, 6 runs: from 10 s (at most 96 atoms) to 12 min (at most 177 atoms, 4 faces) on 16 vCPUs, summing to 24 min.", "r²SCAN single point, 12 runs (spin-polarised): from 97 s (44 atoms, 4×4×4 k-mesh) to 2.1 h (132 atoms, 12 k-points, cell with vacuum) on 16 vCPUs (AMD EPYC), summing to 4.6 h.", "r²SCAN single point, 7 runs (spin-polarised): from 13 min (44 atoms, 480 k-points) to 8.0 h (264 atoms, 6 k-points, cell with vacuum) on 32 vCPUs, summing to 15 h.", "r²SCAN relaxation in a fixed cell, 5 runs (spin-polarised, cell with vacuum): from 1.8 h (88 atoms, 12 k-points, 11 steps) to 8.0 h (132 atoms, 12 k-points, 11 steps) on 16 vCPUs (AMD EPYC), summing to 18 h.", "r²SCAN relaxation in a fixed cell, 2 runs (132 atoms, spin-polarised, cell with vacuum): 1.8 h (16 k-points, 7 steps) and 8.5 h (24 k-points, 11 steps) on 32 vCPUs (AMD EPYC).", "r²SCAN single point with band energies, 2 runs (132 atoms, spin-polarised, cell with vacuum): 72 min (16 k-points, bands at 20 k-points) and 1.9 h (48 k-points, bands at 14 k-points) on 32 vCPUs.", "r²SCAN single point with band energies (44 atoms, 18 k-points, bands at 1 k-point, spin-polarised): 1.9 min on 4 vCPUs (AMD EPYC).", "r²SCAN single point with band energies, 2 runs (spin-polarised): 61 s (44 atoms, 32 k-points, bands at 1 k-point) and 98 min (132 atoms, 12 k-points, bands at 14 k-points, cell with vacuum) on 16 vCPUs (AMD EPYC).", "HSE06 single point with band energies (44 atoms, 18 k-points, bands at 1 k-point, spin-polarised): 8.4 min on 32 vCPUs (Intel Xeon).", "HSE06 single point, unfinished, 3 runs (88 atoms, spin-polarised, cell with vacuum): from 20 h (6 k-points) to 20 h (9 k-points) on 32 vCPUs (AMD EPYC), summing to 60 h.", "r²SCAN single point, out of memory, 2 runs (264 atoms, 20 k-points, spin-polarised, cell with vacuum): 11 to 12 s each on 16 vCPUs (AMD EPYC).", "r²SCAN single point, out of memory (264 atoms, 6 k-points, spin-polarised, cell with vacuum): 3 s on 32 vCPUs (AMD EPYC).", "r²SCAN single point, with its SCF unconverged (264 atoms, 6 k-points, spin-polarised, cell with vacuum): 4.6 h on 32 vCPUs (Intel Xeon).", "Together these used 3371 vCPU-hours.", "These runs were for 6 cuts of its faces together."]}}